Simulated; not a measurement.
{"formula": "Al2O3", "space_group": "R-3c", "property": "the gap and the moments in HISS, a hybrid with two range separations", "method": {"name": "a middle-range hybrid, starting from the crystal as relaxed in r²SCAN", "program": "dft", "run_in": "HISS", "in_general": "HISS has exact exchange only at middle range (Lucero et al., 2012). Spin–orbit coupling and zero-point motion are left out. Allowing for those, in our tests it usually beat HSE06 in main-group semiconductors above 1.5 eV (tetrahedral ones mostly within 0.3), copper and silver halides, and wide-gap ionic crystals, though there it stays too narrow. Narrower gaps were too wide, and transition-metal oxides' by up to 3 eV. The DFT code gives the levels and the moments, and our own scripts find the band edges among them.", "caveats": ["The authors of HISS fitted its three parameters partly to the band gaps of a small set of solids, and this crystal may have been among them."]}, "notes": ["The DFT code calculated the crystal as relaxed in r²SCAN, with no atom moved, in HISS, which has exact exchange only at middle range, on PBE: at most 36%, where two electrons are 0.8 Å apart, and none where they meet or are far apart."], "values": {"band_gap_by_HISS_in_eV": 9.43, "excess_of_the_least_direct_gap_over_the_band_gap_by_HISS_in_eV": 0}, "structure": {"cell": {"a": 4.759, "c": 12.995}, "sites": [["Al", "12c", 0, 0, 0.1481], ["O", "18e", 0.3064, 0, 0.25]], "relaxed_in": "r²SCAN", "starting_structure": "a measured one from the Crystallography Open Database"}, "notes_on_the_results": {"notes": ["Band gap (HISS): 9.43 eV, direct, at Γ. r²SCAN's own gap is 7.14 eV, and direct."]}, "run_times": {"this_calculation": ["HISS single point with band energies (10 atoms, 4×4×4 k-mesh, bands at 1 k-point): 21 s on 16 vCPUs (Intel Xeon)."]}}